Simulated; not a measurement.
{"formula": "AlS", "space_group": "Pnnm", "property": "electric field gradients and quadrupole couplings", "method": {"name": "r²SCAN", "program": "dft", "known_error": "In our tests on 74 crystals, 83 quadrupole couplings of various elements lay typically 10% from the measured ones, and within 25% four times in five, though small ones can be far off."}, "notes": ["The gradients are for atoms at rest. Vzz is the tensor's principal value of largest size. A coupling is the size of eQVzz/h, for the isotope's tabulated quadrupole moment Q (Stone, IAEA, INDC(NDS)-0833, 2021).", "The remaining notes are on the crystal's structure and ground state.", "The gap in r²SCAN is typically 20 to 30% too narrow, by our tests."], "caution": "The crystal's structure or ground state is in some doubt; see the notes after the results.", "structure": {"cell": {"a": 5.538, "b": 9.232, "c": 3.627}, "sites": [["Al", "4g", 0.0867, 0.1302, 0], ["S", "4g", 0.1685, 0.6708, 0]], "relaxed_in": "r²SCAN", "starting_structure": "a calculated one from the Alexandria database"}, "values": {"sites": {"Al": {"Vzz_1e21_V_per_m2": -3.47, "asymmetry": 0.11, "Vzz_axis": "at 67° to its shortest bond (to S)", "isotope": "27Al", "quadrupole_coupling_size_MHz": 12.3, "highest_NQR_line_MHz": 3.68}, "S": {"Vzz_1e21_V_per_m2": -8.32, "asymmetry": 0.2, "isotope": "33S", "quadrupole_coupling_size_MHz": 14.0, "highest_NQR_line_MHz": 7.03}}}, "ground_state": {"method": "r²SCAN", "program": "dft", "energy_above_hull_meV_per_atom": 63, "magnetic_order": "none"}, "notes_on_the_results": {"notes": ["Among the atoms of Al, Vzz lies along 2 different directions.", "By Löwdin's projections, Al's p orbital along the axis of Vzz holds 0.76 electrons, and the two across it 0.46 each on average. These counts move charge from anions to cations, so they compare only between sites with like neighbours, and to about 0.03 electron. In our tests such counts followed large changes of a gradient, but not always those of about 10%.", "The remaining notes are on the crystal's structure and ground state.", "Another structure of this formula, one built by analogy with a form of GaS, in space group P6_3/mmc, lies 45 meV per atom below the crystal."]}, "run_times": {"this_property": ["r²SCAN single point with electric field gradients (8 atoms, 210 k-points): 10 s on 4 vCPUs (Intel Xeon).", "r²SCAN single point (8 atoms, 210 k-points): 9 s on 4 vCPUs (Intel Xeon).", "Together these used 76 vCPU-seconds."]}}